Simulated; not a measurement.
{"formula": "Ca3Al2P4", "space_group": "Pnnm", "property": "band gap under pressure", "method": {"name": "r²SCAN, from cells of slightly less and more volume with the shape and atoms relaxed, at 0 K", "program": "dft", "known_error": "In our tests of r²SCAN on nine mostly stiff crystals without moments, the gap's dE/d ln V was on average 1.0 eV from the measured one and its dE/dP 7 meV per GPa, though a soft crystal's error per GPa can be many times that."}, "notes": ["The remaining notes are on the crystal's structure and ground state.", "The gap in r²SCAN is typically 20 to 30% too narrow, by our tests."], "structure": {"cell": {"a": 6.6, "b": 15.237, "c": 3.987}, "sites": [["Ca", "2a", 0, 0, 0], ["Ca", "4g", 0.2902, 0.2002, 0], ["Al", "4g", 0.1226, 0.4182, 0], ["P", "4g", 0.234, 0.5667, 0], ["P", "4g", 0.2621, 0.8392, 0]], "relaxed_in": "r²SCAN", "starting_structure": "a calculated one from the Open Quantum Materials Database"}, "values": {"gap_slope_with_pressure_meV_per_GPa": -20.7, "gap_slope_with_log_volume_eV": 1.09, "least_direct_gap_slope_with_log_volume_eV": 1.09, "hydrostatic_bulk_modulus_GPa": 52.5}, "ground_state": {"method": "r²SCAN", "program": "dft", "energy_above_hull_meV_per_atom": 0, "band_gap_eV": 1.27, "magnetic_order": "none"}, "notes_on_the_results": {"notes": ["With 2% less and more volume (steps of 0.02 in ln V), and the shape and atoms relaxed, the pressure changes by +1.10 and −1.00 GPa, which is a bulk modulus of 52.5 GPa. Each 1% of volume changes a by 0.70%, b by 0.14% and c by 0.16%.", "The r²SCAN gap changes by −24 meV when squeezed and by +20 meV when stretched, so dE/d ln V is 1.09 eV and dE/dP is −20.7 meV per GPa.", "The gap stays direct, so the least direct gap has nearly the same slope."]}, "run_times": {"this_property": ["r²SCAN relaxation in a fixed cell, 6 runs (18 atoms, 100 k-points): from 9 s (2 steps) to 19 s (4 steps) on 16 vCPUs (AMD EPYC), summing to 88 s.", "r²SCAN single point with band energies, 3 runs (18 atoms, 24 k-points, bands at 34 k-points): 8 to 10 s each on 16 vCPUs (AMD EPYC), summing to 26 s.", "Together these used 30 vCPU-minutes."]}}